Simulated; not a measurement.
{"formula": "Ti2NbBi", "space_group": "P4/mmm", "property": "surface energy and work function", "of": {"face": "(1 0 0)", "termination": "half a plane of Ti, with NbBi at 1.76 Å beneath it as cut"}, "method": {"name": "r²SCAN on a slab", "program": "dft", "known_error": "In our r²SCAN tests, work functions were 0.2 eV too low on average and up to 0.7 (37 faces of 16 crystals), and five elements' mean surface energies within 21% of measurement; compounds' are untested."}, "notes": ["The surface stress is rough: in our test on one face of a metal, it went from 0.8 to 1.9 N/m with the mesh and the thickness.", "The cut leaves half of one plane on each side, and a face that ends in a whole plane can have very different values.", "The cut breaks 18.6 Ti–Bi (2.98 Å), 18.6 Ti–Nb (2.87 Å), 4.7 Nb–Nb (3.52 Å) and 4.7 Ti–Ti (3.25 Å) bonds per nm², for the two new faces together.", "The slab is bare and stoichiometric. A learned potential (PET-OMat) chose its cut and starting positions, from which r²SCAN relaxed it. A reconstruction may have been missed, and no other thickness was tried.", "The values leave out spin–orbit coupling."], "values": {"surface_energy_J_per_m2": 1.76, "work_function_eV": 3.27, "tensile_surface_stress_averaged_over_directions_N_per_m": 0.3, "outer_atoms_move_out_from_slab_middle_A": {"Ti": -0.31}}, "structure": {"cell": {"a": 3.524, "c": 6.101}, "sites": [["Ti", "2g", 0, 0, 0.2335], ["Nb", "1c", 0.5, 0.5, 0], ["Bi", "1d", 0.5, 0.5, 0.5]], "relaxed_in": "r²SCAN", "starting_structure": "a calculated one from the Open Quantum Materials Database", "slab": {"atoms": 32, "thickness_A": 14.1, "surface_cell": {"a": 3.52, "b": 12.2, "gamma": 90.0}}}, "ground_state": {"method": "r²SCAN", "program": "dft", "energy_above_hull_meV_per_atom": 19, "magnetic_order": "none"}, "notes_on_the_results": {"notes": ["Another cut of this face gives 1.78 J/m², as the mean of its two sides.", "Another cut of this face gives 1.65 J/m²."]}, "run_times": {"this_property": ["The learned potential PET-OMat, first guess at the structure, which DFT may not use (4 atoms): 10 s on 4 vCPUs (AMD EPYC).", "The learned potential PET-OMat, screening and relaxations of candidate slabs, 3 runs (at most 112 atoms): from 20 s (1 face) to 95 s (14 faces) on 16 vCPUs (AMD EPYC), summing to 2.4 min.", "r²SCAN relaxation in a fixed cell (12 atoms, 121 k-points, cell with vacuum, 4 steps): 37 s on 4 vCPUs (Intel Xeon 6975P-C).", "r²SCAN relaxation in a fixed cell (24 atoms, 64 k-points, cell with vacuum, 5 steps): 25 s on 16 vCPUs (Intel Xeon).", "r²SCAN single point, 5 runs: from 7 s (4 atoms, 2,816 k-points) to 90 s (24 atoms, 121 k-points, cell with vacuum) on 4 vCPUs, summing to 3.2 min.", "r²SCAN relaxation in a fixed cell, 4 runs (cell with vacuum): from 24 s (16 atoms, 66 k-points, 6 steps) to 55 s (32 atoms, 36 k-points, 6 steps) on 16 vCPUs, summing to 2.5 min.", "r²SCAN single point, 5 runs: from 8 s (8 atoms, 1,368 k-points) to 2.0 min (32 atoms, 72 k-points, cell with vacuum) on 16 vCPUs, summing to 3.9 min.", "r²SCAN single point, 2 runs: 29 s (4 atoms, 2,736 k-points) and 54 s (8 atoms, 1,520 k-points) on 4 vCPUs (Intel Xeon).", "Together these used 2.8 vCPU-hours.", "These runs were for 6 cuts of its faces together."]}}